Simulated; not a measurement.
{"formula": "MgCd2ZnTe4", "space_group": "I-4", "property": "quasiparticle band gap", "method": {"name": "G₀W₀ from r²SCAN, without phonons or spin–orbit coupling, but for the values that name the coupling", "program": "dft", "known_error": "In our tests on 16 semiconductors with heavy atoms, none an oxide, G₀W₀ from r²SCAN missed the measured band gap by 0.2 eV on average without spin–orbit coupling, and by 0.13 with it."}, "notes": ["For the gap with spin–orbit coupling, each band edge is moved as the coupling moves it in r²SCAN.", "The DFT code gives the quasiparticle levels, and our own scripts extrapolate them in plane waves and k-points and interpolate them onto a denser mesh of k-points."], "values": {"band_gap_eV": 2.51, "gap_type": "direct", "valence_top_at": "Γ", "conduction_bottom_at": "Γ", "least_direct_gap_eV": 2.51, "numerical_error_eV": 0.07, "quasiparticle_weight_at_valence_top": 0.78, "quasiparticle_weight_at_conduction_bottom": 0.8, "gap_between_the_same_states_in_r²SCAN_eV": 1.79, "gap_between_the_same_states_with_bare_exchange_eV": 7.4, "band_gap_with_spin_orbit_eV": 2.25, "least_direct_gap_with_spin_orbit_eV": 2.25}, "structure": {"cell": {"a": 6.387, "c": 12.766}, "sites": [["Mg", "2a", 0, 0, 0], ["Cd", "2b", 0, 0, 0.5], ["Cd", "2c", 0, 0.5, 0.25], ["Zn", "2d", 0, 0.5, 0.75], ["Te", "8g", 0.2345, 0.2593, 0.8711]], "relaxed_in": "r²SCAN+rVV10", "starting_structure": "a calculated one from the Open Quantum Materials Database"}, "ground_state": {"method": "r²SCAN+rVV10", "program": "dft", "energy_above_hull_meV_per_atom": 8, "band_gap_eV": 1.75, "band_gap_with_spin_orbit_eV": 1.49, "magnetic_order": "none"}, "notes_on_the_results": {"notes": ["G₀W₀ starts from r²SCAN without rVV10, whose gap on this structure is 1.79 eV.", "On 32 k-points, with the screening and the empty bands cut off at 100 eV, G₀W₀'s gap is an unconverged 2.42 eV. Extrapolating the mesh, from 16 and 32 points, changes that by +0.05 eV. Extrapolating the basis, by runs with harder PAW files and cutoffs of up to 260 eV on a coarser mesh, and by a remainder that is fitted to higher cutoffs in small cells, changes it by +0.04 eV. The numerical error is about ±0.07 eV, mostly from the basis."]}, "run_times": {"this_property": ["G₀W₀@r²SCAN quasiparticle energies with their ground state, 4 runs (8 atoms): from 20 s (4 k-points, 654 bands, 100 eV screening cutoff) to 60 s (4 k-points, 1,320 bands, 165 eV screening cutoff) on 4 vCPUs (AMD EPYC), summing to 2.6 min.", "G₀W₀@r²SCAN quasiparticle energies with their ground state, 2 runs (8 atoms): 26 s (32 k-points, 654 bands, 100 eV screening cutoff) and 56 s (4 k-points, 2,545 bands, 260 eV screening cutoff) on 16 vCPUs (AMD EPYC).", "r²SCAN+rVV10 single point with band energies (8 atoms, 32 k-points, bands at 5 k-points): 12 s on 4 vCPUs (AMD EPYC).", "r²SCAN single point, 2 runs (8 atoms): 14 s (128 k-points) and 20 s (32 k-points) on 4 vCPUs.", "r²SCAN single point with band energies (8 atoms, 32 k-points, bands at 49 k-points): 5 s on 16 vCPUs (AMD EPYC).", "r²SCAN single point with band energies (8 atoms, 32 k-points, bands at 13 k-points): 12 s on 4 vCPUs (Intel Xeon 6975P-C).", "r²SCAN+SOC single point with band energies (8 atoms, 32 k-points, with a search for the band edges over many further k-points): 18 s on 16 vCPUs (AMD EPYC).", "Together these used 42 vCPU-minutes."]}}